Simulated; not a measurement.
{"material": "amorphous SiO₂/largely crystalline HfO₂ with an oxide layer of 50% Nb and 50% Ta", "family": "dipole layers between amorphous silica and largely crystalline hafnia", "design": {"dopant": "Nb", "codopant": "Ta", "share": 50}, "added_cations_1e14_per_cm2": {"Nb": 3.63, "Ta": 3.63}, "method": "Learned potentials made this structure. NEP89 quenched the two films, and PET-MAD relaxed them, and then, with every mass set to 25 u, melted the middle of the stack at 5000 K, held it at 3200 K for 4.5 ps, cooled it to 1400 K in 9 ps and then to 100 K, and relaxed it. r²SCAN at 500 eV (PAW, Γ point, dipole correction) then relaxed it for up to 12 steps, towards 0.12 eV/Å. Atoms tagged 0 stayed where the potentials put them, and those tagged 2 moved as one body. The undoped stacks' and crystalline oxides' values were calculated beforehand in the DFT code, with the same PAW files. A threshold shift is the vacuum step of a blank, which is the same stack with a layer of HfO₂, less this stack's.", "check_against_measurements": "This method missed its check: for six elements, differences between mean shifts were 0.32 V off, where 0.25 was allowed and predicting no change gives 0.44. That supports a large change's direction, and not its size. The other quantities are unchecked. No measured shift was compared for Nb.", "limits": "There is no silicon channel, gate metal or fixed charge, and the layer was put at the interface by hand. The potentials have no explicit long-range electrostatics. PET-MAD's energies favour large dipoles more than r²SCAN's do, so it probably exaggerates differences between layers. The slab's free faces can set its gap. The melt's height is fixed by an assumed volume for each oxide, which the added thickness mostly repeats.", "note": "This is one small glass. Its step scatters from glass to glass by 0.6 to 1.2 V, depending on the layer, so only the mean of many is a prediction. A state's shares are as the DFT code divides it among the atoms, and another division would give other shares.", "zero_of_the_shifts": "The blank only adds HfO₂ to HfO₂, which should shift nothing, yet its vacuum step lies 0.26 ± 0.05 V from that of the stack with no layer, for an unknown cause. So the zero of these shifts is unsure by about that much, and those from the blank were mostly more negative than the measured ones. This layer's mean shift is negative from the blank and positive from the stack with no layer, so the calculation doesn't show which way it moves a threshold.", "threshold_shift_of_all_cells_V": {"mean": -0.201, "standard_error": 0.067, "cells": 128, "mean_from_the_stack_with_no_layer": 0.063}, "r2SCAN": {"vacuum_step_hafnia_less_silica_eV": -0.095, "slab_gap_eV": 3.462, "highest_filled_state_shares": {"Si": 0.0, "O": 0.95, "Hf": 0.05, "Nb": 0.0, "Ta": 0.0}, "lowest_empty_state_shares": {"Si": 0.0, "O": 0.32, "Hf": 0.05, "Nb": 0.43, "Ta": 0.19}, "threshold_shift_V": -0.301, "largest_force_left_eV_per_angstrom": 0.088, "dopants": {"Nb": {"effective_coordination_number": 4.4, "oxygen_bond_angstrom": 1.896, "share_of_its_oxygens_on_Si": 0.32, "share_of_its_oxygens_on_Hf": 0.58}, "Ta": {"effective_coordination_number": 5.15, "oxygen_bond_angstrom": 1.952, "share_of_its_oxygens_on_Si": 0.18, "share_of_its_oxygens_on_Hf": 0.53}}, "Si_O_Si_bridges": 41, "oxygens_on_one_Si": 14, "O_O_bonds": 0}, "structure_from_the_learned_potentials": {"cell_angstrom": [10.5, 10.5, 31.0], "elements": "Si O O Si Si Si Si O O Si Si O Si O O O O O O Si O O Si O O O O Si O Si O Si O O O O O O Si O O O Si O Si O Si Si O Si O Si Si O O Si O O O O O O O Si O Si O O O O O O O O O O Hf O O O O O O Hf Hf O Hf Hf Hf Hf O Hf O O Hf Hf Hf O O O O O O Hf Hf O O O O O O O Hf O O Hf O O O O O Hf O Hf O O O O O O O Hf O Hf O Hf Hf O O O Hf O Hf Hf O O O O Nb O Nb O O O O Ta O O O Nb O O O Ta O O O Ta Ta O O Nb", "tags": "1110011111001010100011011001101010001010101110000111001010011011011101011112112112111111121112112111212211211121221112212111221212211211211122111111111111111111111111111111", "positions_angstrom": [[0.209, 1.068, 13.163], [3.644, 4.125, 10.977], [2.773, 8.311, 11.406], [3.596, 3.694, 6.756], [5.059, 10.08, 8.576], [4.199, 5.179, 12.041], [7.184, 5.209, 16.933], [10.365, 10.18, 12.448], [9.528, 2.16, 12.864], [1.382, 7.484, 11.55], [6.963, 6.134, 8.344], [6.933, 4.547, 8.634], [9.709, 9.504, 11.14], [4.485, 0.013, 5.366], [8.118, 3.496, 10.904], [4.47, 0.942, 7.88], [1.513, 1.574, 12.35], [0.477, 1.61, 8.023], [4.698, 9.013, 7.429], [1.615, 8.083, 7.215], [6.275, 6.499, 17.186], [10.104, 5.712, 9.479], [4.222, 6.594, 6.709], [0.085, 4.164, 11.56], [2.577, 7.406, 19.133], [10.227, 4.294, 7.366], [6.672, 10.283, 8.743], [4.045, 9.26, 11.401], [3.646, 2.383, 13.355], [5.058, 1.201, 6.363], [9.063, 1.361, 18.148], [3.952, 9.093, 5.965], [9.882, 10.464, 9.834], [4.401, 7.62, 5.429], [2.312, 8.982, 6.006], [0.42, 6.954, 7.143], [1.037, 7.329, 13.097], [8.428, 6.353, 7.641], [4.177, 3.114, 9.824], [5.656, 6.439, 7.452], [4.816, 6.257, 10.981], [4.059, 3.789, 8.304], [3.091, 1.5, 12.075], [3.404, 1.811, 10.494], [7.225, 3.248, 9.571], [4.502, 2.638, 5.912], [7.608, 0.792, 7.844], [0.862, 3.185, 7.84], [8.03, 2.126, 8.715], [6.124, 7.157, 11.011], [0.104, 8.846, 19.474], [0.748, 4.897, 10.289], [9.959, 5.845, 7.882], [2.048, 3.235, 6.74], [7.211, 6.752, 12.134], [10.395, 0.1, 8.277], [6.836, 7.181, 9.584], [1.39, 3.783, 9.267], [3.802, 5.15, 6.108], [4.274, 9.706, 9.884], [0.114, 8.189, 10.819], [8.996, 0.065, 7.415], [4.559, 3.134, 15.726], [3.552, 2.14, 14.961], [0.916, 9.347, 8.016], [9.203, 3.558, 12.115], [5.753, 2.743, 10.021], [5.53, 8.554, 11.728], [6.688, 1.162, 6.528], [1.721, 6.073, 10.798], [2.917, 7.122, 7.624], [3.782, 8.19, 14.406], [1.007, 0.716, 21.222], [8.618, 0.412, 15.756], [6.449, 1.663, 20.618], [6.848, 0.267, 25.634], [2.27, 6.803, 14.538], [5.019, 7.269, 19.521], [8.778, 6.043, 23.994], [2.453, 9.964, 19.17], [9.767, 5.005, 18.857], [10.042, 4.003, 23.252], [7.828, 9.736, 18.937], [2.662, 1.447, 19.991], [6.453, 8.09, 18.363], [8.68, 5.742, 16.518], [2.271, 5.441, 19.726], [5.955, 6.124, 20.836], [0.24, 2.411, 22.237], [5.376, 5.843, 24.503], [9.364, 7.701, 21.806], [5.681, 2.289, 22.576], [0.431, 6.937, 17.947], [3.689, 9.434, 24.462], [6.957, 10.157, 20.858], [10.417, 5.95, 22.655], [7.715, 7.621, 23.288], [3.883, 5.329, 20.929], [7.607, 6.882, 19.55], [5.435, 9.654, 19.588], [6.76, 4.844, 25.478], [1.079, 1.698, 18.685], [0.48, 7.544, 23.758], [5.608, 9.886, 24.443], [3.74, 8.778, 20.276], [6.63, 8.311, 21.684], [7.522, 2.71, 23.544], [6.34, 6.055, 22.779], [3.466, 7.88, 22.027], [2.208, 2.563, 15.859], [2.1, 2.506, 23.378], [6.09, 9.444, 16.811], [2.852, 0.578, 23.206], [6.174, 7.914, 24.614], [8.166, 9.226, 11.614], [9.667, 6.962, 19.746], [4.109, 2.588, 21.314], [6.494, 0.299, 22.826], [4.734, 4.13, 23.48], [3.582, 0.082, 21.437], [3.622, 6.574, 25.006], [3.037, 4.103, 22.442], [1.808, 4.525, 17.932], [10.13, 0.35, 19.576], [8.657, 9.3, 23.905], [10.001, 0.835, 23.349], [1.7, 3.528, 20.87], [9.013, 2.43, 25.583], [8.975, 10.255, 21.167], [1.949, 5.669, 22.971], [4.569, 1.32, 24.03], [8.489, 3.952, 19.929], [8.905, 5.338, 21.212], [8.29, 0.959, 24.464], [8.939, 8.628, 14.12], [10.254, 9.382, 22.682], [8.415, 4.086, 24.679], [9.474, 2.403, 20.666], [0.797, 6.255, 20.748], [6.46, 4.191, 20.562], [2.572, 7.702, 23.761], [1.567, 9.633, 23.51], [5.592, 2.861, 19.088], [0.515, 1.697, 16.718], [3.331, 8.86, 16.944], [6.368, 1.655, 17.64], [3.832, 2.124, 18.577], [1.025, 8.262, 15.828], [6.947, 5.301, 13.83], [8.726, 8.54, 16.881], [7.612, 0.364, 17.334], [3.21, 5.664, 13.173], [3.468, 5.779, 16.01], [8.567, 4.549, 13.245], [3.772, 0.036, 12.331], [4.553, 9.394, 15.564], [0.413, 10.166, 17.289], [10.04, 3.366, 16.548], [6.785, 7.041, 14.468], [10.424, 5.164, 16.903], [6.125, 9.629, 14.175], [3.844, 0.578, 15.255], [6.734, 4.514, 15.507], [7.29, 8.537, 13.254], [0.905, 5.546, 15.414], [5.551, 4.604, 12.822], [7.225, 4.094, 18.139], [9.829, 9.265, 15.68], [1.574, 8.576, 17.874], [4.518, 4.575, 18.368], [0.423, 0.723, 14.754], [3.466, 4.23, 16.898]]}, "structure_after_r2SCAN": {"cell_angstrom": [10.5, 10.5, 31.0], "elements": "Si O O Si Si Si Si O O Si Si O Si O O O O O O Si O O Si O O O O Si O Si O Si O O O O O O Si O O O Si O Si O Si Si O Si O Si Si O O Si O O O O O O O Si O Si O O O O O O O O O O Hf O O O O O O Hf Hf O Hf Hf Hf Hf O Hf O O Hf Hf Hf O O O O O O Hf Hf O O O O O O O Hf O O Hf O O O O O Hf O Hf O O O O O O O Hf O Hf O Hf Hf O O O Hf O Hf Hf O O O O Nb O Nb O O O O Ta O O O Nb O O O Ta O O O Ta Ta O O Nb", "tags": "1110011111001010100011011001101010001010101110000111001010011011011101011112112112111111121112112111212211211121221112212111221212211211211122111111111111111111111111111111", "positions_angstrom": [[0.386, 1.138, 13.115], [3.764, 4.149, 10.991], [2.967, 8.232, 11.433], [3.596, 3.694, 6.756], [5.059, 10.08, 8.576], [4.366, 5.197, 12.038], [7.575, 5.395, 16.924], [10.614, 10.236, 12.394], [9.622, 2.141, 12.825], [1.54, 7.474, 11.571], [6.963, 6.134, 8.344], [6.933, 4.547, 8.634], [9.91, 9.523, 11.134], [4.485, 0.013, 5.366], [8.175, 3.498, 10.897], [4.47, 0.942, 7.88], [1.647, 1.738, 12.314], [0.477, 1.61, 8.023], [4.698, 9.013, 7.429], [1.615, 8.083, 7.215], [6.687, 6.707, 17.134], [10.138, 5.739, 9.479], [4.222, 6.594, 6.709], [0.142, 4.175, 11.547], [3.077, 7.605, 19.067], [10.227, 4.294, 7.366], [6.672, 10.283, 8.743], [4.165, 9.266, 11.411], [3.859, 2.417, 13.277], [5.058, 1.201, 6.363], [9.501, 1.636, 18.098], [3.952, 9.093, 5.965], [9.952, 10.492, 9.838], [4.401, 7.62, 5.429], [2.312, 8.982, 6.006], [0.42, 6.954, 7.143], [1.22, 7.402, 13.131], [8.428, 6.353, 7.641], [4.235, 3.135, 9.817], [5.656, 6.439, 7.452], [4.997, 6.252, 10.975], [4.059, 3.789, 8.304], [3.215, 1.542, 12.044], [3.472, 1.829, 10.453], [7.261, 3.258, 9.577], [4.502, 2.638, 5.912], [7.608, 0.792, 7.844], [0.862, 3.185, 7.84], [8.03, 2.126, 8.715], [6.264, 7.208, 11.019], [0.621, 9.0, 19.444], [0.786, 4.918, 10.281], [9.959, 5.845, 7.882], [2.048, 3.235, 6.74], [7.361, 6.792, 12.129], [10.395, 0.1, 8.277], [6.915, 7.211, 9.561], [1.39, 3.783, 9.267], [3.802, 5.15, 6.108], [4.286, 9.716, 9.884], [0.318, 8.222, 10.802], [8.996, 0.065, 7.415], [4.888, 3.235, 15.578], [3.846, 2.228, 14.891], [0.916, 9.347, 8.016], [9.277, 3.545, 12.095], [5.801, 2.744, 10.024], [5.673, 8.611, 11.693], [6.688, 1.162, 6.528], [1.791, 6.057, 10.802], [2.917, 7.122, 7.624], [4.161, 8.314, 14.362], [1.51, 0.877, 21.087], [9.012, 0.564, 15.775], [7.126, 1.929, 20.542], [7.464, 0.469, 25.532], [2.593, 6.974, 14.505], [5.55, 7.538, 19.412], [9.394, 6.245, 23.892], [2.925, 10.167, 19.045], [10.177, 5.14, 18.785], [10.658, 4.205, 23.15], [8.374, 9.988, 18.853], [3.116, 1.676, 19.84], [7.017, 8.299, 18.245], [9.066, 5.876, 16.466], [2.88, 5.644, 19.572], [6.46, 6.408, 20.772], [0.834, 2.604, 22.136], [5.992, 6.045, 24.401], [9.972, 7.885, 21.72], [6.31, 2.535, 22.48], [0.894, 7.092, 17.894], [4.304, 9.636, 24.36], [7.508, 10.369, 20.783], [11.029, 6.145, 22.566], [8.33, 7.823, 23.186], [4.443, 5.571, 20.85], [8.13, 7.09, 19.468], [5.989, 9.916, 19.505], [7.376, 5.046, 25.376], [1.53, 1.87, 18.548], [1.096, 7.746, 23.656], [6.224, 10.088, 24.341], [4.269, 9.03, 20.14], [7.212, 8.513, 21.588], [8.138, 2.912, 23.442], [6.944, 6.277, 22.688], [4.074, 8.132, 21.907], [2.537, 2.661, 15.804], [2.716, 2.708, 23.276], [6.517, 9.703, 16.755], [3.468, 0.78, 23.104], [6.79, 8.116, 24.512], [8.385, 9.218, 11.603], [10.187, 7.097, 19.699], [4.787, 2.852, 21.104], [7.109, 0.501, 22.724], [5.35, 4.332, 23.378], [4.112, 0.356, 21.29], [4.238, 6.776, 24.904], [3.644, 4.306, 22.334], [2.224, 4.697, 17.836], [10.608, 0.528, 19.481], [9.273, 9.502, 23.803], [10.617, 1.037, 23.247], [2.319, 3.635, 20.766], [9.629, 2.632, 25.481], [9.51, 10.437, 21.092], [2.565, 5.871, 22.869], [5.184, 1.522, 23.928], [8.947, 4.112, 19.936], [9.442, 5.525, 21.155], [8.906, 1.161, 24.362], [9.216, 8.762, 14.12], [10.871, 9.589, 22.573], [9.03, 4.288, 24.577], [10.027, 2.608, 20.623], [1.345, 6.321, 20.619], [6.964, 4.45, 20.607], [3.188, 7.904, 23.659], [2.183, 9.835, 23.408], [5.988, 3.137, 19.169], [0.809, 1.819, 16.631], [3.754, 8.97, 16.896], [6.772, 1.954, 17.652], [4.276, 2.388, 18.438], [1.406, 8.466, 15.794], [7.118, 5.36, 13.84], [9.08, 8.593, 16.863], [7.986, 0.664, 17.344], [3.376, 5.758, 13.127], [3.836, 5.857, 15.899], [8.685, 4.546, 13.236], [3.821, 0.049, 12.311], [4.948, 9.525, 15.522], [0.742, 10.298, 17.274], [10.423, 3.523, 16.399], [7.092, 7.121, 14.489], [10.809, 5.282, 16.87], [6.454, 9.769, 14.098], [4.178, 0.675, 15.207], [7.033, 4.641, 15.557], [7.57, 8.58, 13.266], [1.259, 5.749, 15.392], [5.695, 4.65, 12.875], [7.599, 4.344, 18.179], [10.151, 9.372, 15.669], [1.988, 8.741, 17.828], [4.855, 4.819, 18.336], [0.713, 0.809, 14.683], [3.87, 4.327, 16.826]]}, "run_times": ["melt and quench of 2 cells with the learned potential PET-MAD, 64 runs (172 atoms): 2,566 to 5,999 s each on 4 vCPUs (AMD EPYC, Intel Xeon).", "r²SCAN relaxation, 128 runs (172 atoms): 135 to 1,030 s each on 16 vCPUs (AMD EPYC, Intel Xeon).", "HSE06 single point, 4 runs (172 atoms): 442 to 1,088 s each on 16 vCPUs (AMD EPYC, Intel Xeon)."]}